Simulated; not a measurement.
{"formula": "C14H32CaN10O16", "space_group": "P-1", "property": "effective masses", "method": {"name": "r²SCAN+rVV10 without spin–orbit coupling or phonons, as the bare bands' conductivity masses, averaged over each edge's carriers at 300 K", "program": "The DFT code and BoltzTraP2 26.3.1"}, "notes": ["A carrier's mass is the harmonic mean over directions.", "The distance to the next band is the least at one k-point, among the states within 0.1 eV of the edge.", "A density-of-states mass gives the effective density of states at 300 K, and can lie under the conductivity mass where a band isn't parabolic.", "Values are capped at 50 mₑ. A heavier mass is only rough, and the interpolation's noise can make it far too light.", "Coordinates of k are in the reciprocal axes of the conventional cell."], "caution": "Some of these results are doubtful; see the notes after them.", "structure": {"cell": {"a": 7.463, "b": 7.496, "c": 12.379, "alpha": 95.01, "beta": 97.79, "gamma": 109.79}, "sites": [["Ca", "1a", 0, 0, 0], ["C", "2i", 0.1107, 0.0576, 0.3432], ["C", "2i", 0.3145, 0.7173, 0.4868], ["C", "2i", 0.3415, 0.9183, 0.8531], ["C", "2i", 0.3417, 0.2475, 0.5076], ["C", "2i", 0.4419, 0.0622, 0.7809], ["C", "2i", 0.4591, 0.6722, 0.4356], ["C", "2i", 0.4577, 0.1011, 0.3648], ["O", "2i", 0.0582, 0.786, 0.1189], ["O", "2i", 0.1753, 0.4239, 0.7549], ["O", "2i", 0.2104, 0.9502, 0.8951], ["O", "2i", 0.2065, 0.2729, 0.5454], ["O", "2i", 0.2569, 0.2577, 0.11], ["O", "2i", 0.2602, 0.4864, 0.2852], ["O", "2i", 0.2591, 0.6007, 0.0356], ["O", "2i", 0.3966, 0.7787, 0.8677], ["N", "2i", 0.1322, 0.6507, 0.4372], ["N", "2i", 0.3081, 0.1373, 0.4057], ["N", "2i", 0.3595, 0.8286, 0.5843], ["N", "2i", 0.4132, 0.9843, 0.2701], ["N", "2i", 0.4318, 0.5595, 0.3403], ["H", "2i", 0.0371, 0.2884, 0.8389], ["H", "2i", 0.019, 0.1072, 0.3895], ["H", "2i", 0.0307, 0.6861, 0.4717], ["H", "2i", 0.0593, 0.9019, 0.333], ["H", "2i", 0.0961, 0.5715, 0.3614], ["H", "2i", 0.1061, 0.1073, 0.2633], ["H", "2i", 0.1158, 0.6967, 0.0864], ["H", "2i", 0.2593, 0.552, 0.7898], ["H", "2i", 0.238, 0.3902, 0.6963], ["H", "2i", 0.2582, 0.3439, 0.1766], ["H", "2i", 0.2613, 0.4721, 0.0364], ["H", "2i", 0.2744, 0.9274, 0.2272], ["H", "2i", 0.3045, 0.6514, 0.9699], ["H", "2i", 0.3313, 0.0761, 0.7185], ["H", "2i", 0.3833, 0.2409, 0.1215], ["H", "2i", 0.5136, 0.2004, 0.8334]], "relaxed_in": "r²SCAN+rVV10", "starting_structure": "a measured one from the Crystallography Open Database"}, "values": {"electron_mass_mₑ": 8.0, "electron_masses_by_direction_mₑ": {"along b": 2.7, "at 29° from a": "over 50", "at 16° from [101]": "over 50"}, "electron_density_of_states_mass_mₑ": 9.5, "effective_density_of_conduction_states_at_300_K_per_cm3": 7.3e+20, "conduction_bottom_at": "near k = (0.24, 0.02, 0.02)", "distance_to_the_next_conduction_band_eV": 0.14, "hole_mass_mₑ": "over 50", "hole_masses_by_direction_mₑ": {"at 2° from a": 21, "at 16° from [111]": "over 50", "at 27° from [01−1]": "over 50"}, "hole_density_of_states_mass_mₑ": 19, "effective_density_of_valence_states_at_300_K_per_cm3": 2.1e+21, "valence_top_at": "zone-boundary point k = (0.5, −0.5, 0)", "distance_to_the_next_valence_band_eV": 0.01}, "ground_state": {"method": "r²SCAN+rVV10", "program": "dft", "energy_above_hull_meV_per_atom": 170, "magnetic_order": "none"}, "notes_on_the_results": {"notes": ["Electrons, whose edge lies at a point near k = (0.24, 0.02, 0.02): 2.72 mₑ along b, 220 at 29° from a and 350 at 16° from [101], with a harmonic mean of 7.99. Their density-of-states mass, with all bands and valleys, is 9.49 mₑ. At the edge's own wavevector, the next band lies 0.34 eV higher. Among the states within 0.1 eV of the edge, that vertical distance falls to about 0.14 eV.", "Holes, whose edge lies at the zone-boundary point k = (0.5, −0.5, 0): 21.1 mₑ at 2° from a, 180 at 16° from [111] and 1200 at 27° from [01−1], with a harmonic mean of 56. Their density-of-states mass, with all bands and valleys, is 19.1 mₑ. At the edge's own wavevector, the next band lies 0.02 eV lower. Among the states within 0.1 eV of the edge, that vertical distance falls to about 0.01 eV.", "The gap of these bands, 1.95 eV, is well under HSE06's with spin–orbit coupling, 3.27, so their edges may be other states than the real ones, or have other shapes.", "The remaining notes are on the crystal's structure and ground state.", "In our tests on crystals of molecules, so narrow a gap in r²SCAN+rVV10 was typically 25 to 40% narrower than HSE06's, which may itself be too narrow."], "on_the_method": {"known_error": "We have no test on crystals of molecules or on bands as narrow as its electrons' and holes', whose masses depend strongly on the functional, and whose real carriers often hop as small polarons."}}, "run_times": {"this_property": ["r²SCAN+rVV10 single point with band energies, 6 runs (73 atoms, 18 k-points): from 9 s (bands at 1 k-point) to 96 s (bands at 320 k-points) on 16 vCPUs (Intel Xeon), summing to 5.5 min.", "BoltzTraP2, band interpolation and Boltzmann transport (73 atoms, 4 bands, 349 irreducible k-points): 4 s on 4 vCPUs (AMD EPYC).", "Together these used 87 vCPU-minutes."]}}